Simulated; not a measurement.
{"formula": "HgMoCl5", "space_group": "P-1", "property": "orbital make-up of the electronic states", "method": {"name": "r²SCAN+U+rVV10 (U = 2.7 eV on Mo), with Löwdin's projections of the states", "program": "our DFT code", "known_error": "In our tests on eleven compounds of Cr to Ni, VASP's U, which acts on other orbitals than our DFT code's, gave the d states 1 to 9 points more of the valence edge, in one made the lowest empty state another band's, and moved the d states' centre up by up to 0.4 eV and the anion's p down by up to 0.6 in the five where those were compared, while another choice of orbitals often changes a share by 10 to 60% of itself."}, "notes": ["Our DFT code projects the states on free atoms' orbitals, made orthogonal by Löwdin's method, and our own script averages over energy, so counts and shares are approximate.", "A shell's centre is the mean energy of the middle 80% of its filled states, over all its element's atoms, and its marks are the means around their 10% and 90% points. Its count includes its share of the bonds, so a formally empty shell has one too.", "Energies are from the valence-band top, and states are counted down to −17 eV. A shell may have gaps between its marks, so its centre is a mean and needn't be a level. Weight in a distant band can pull a mark far out, and the centre too.", "The U lowers the filled states of the shell that it acts on and raises the empty ones, so these figures depend on its size.", "The shares of the highest filled and the lowest empty state are means over any states that are degenerate with them. Those within 0.3 eV can differ, since a flatter band nearby can outweigh that state.", "The rest of the states lies in shells that aren't named, such as most elements' outer s, or in no orbital, as between the atoms. Most metals' empty p shells aren't projected on, so their neighbours' counts and shares take in part of that weight.", "These states are calculated without spin–orbit coupling, which would split Hg 5d.", "The remaining notes are on the crystal's structure and ground state.", "r²SCAN+U+rVV10 can choose the wrong magnetic order, or give one to a crystal that really has none."], "caution": "The crystal's structure or ground state is in some doubt; see the notes after the results.", "structure": {"cell": {"a": 6.238, "b": 7.177, "c": 9.679, "alpha": 82.14, "beta": 67.66, "gamma": 81.05}, "sites": [["Hg", "2i", 0.2115, 0.4063, 0.5972], ["Mo", "1a", 0, 0, 0], ["Mo", "1d", 0.5, 0, 0], ["Cl", "2i", -0.0175, 0.7666, 0.4936], ["Cl", "2i", 0.1457, 0.2164, 0.1128], ["Cl", "2i", 0.2415, 0.7442, 0.0909], ["Cl", "2i", 0.3725, 0.0299, 0.7835], ["Cl", "2i", 0.4094, 0.5477, 0.707]], "relaxed_in": "r²SCAN+U+rVV10 (U = 2.7 eV on Mo)", "starting_structure": "a calculated one from the Alexandria database"}, "values": {"filled_shells": {"Hg 5d": {"electrons_per_atom": 9.9, "centre_eV": -5.31, "lower_mark_eV": -6.1, "upper_mark_eV": -3.8}, "Mo 4d": {"electrons_per_atom": 4.5, "centre_eV": -2.73, "lower_mark_eV": null, "upper_mark_eV": -0.4}, "Cl 3p": {"electrons_per_atom": 5.4, "centre_eV": -2.1, "lower_mark_eV": -4.2, "upper_mark_eV": -0.5}}, "shares_within_0.3_eV_of_the_valence_band_top_percent": {"Cl 3p": 76, "Mo 4d": 17, "Hg 5d": 5, "the rest": 2}, "shares_within_0.3_eV_of_the_conduction_band_bottom_percent": {"Mo 4d": 66, "Cl 3p": 26, "the rest": 8}, "shares_of_the_highest_filled_state_percent": {"Cl 3p": 81, "Mo 4d": 9, "Hg 5d": 7, "the rest": 3}, "shares_of_the_lowest_empty_state_percent": {"Mo 4d": 70, "Cl 3p": 25, "the rest": 6}}, "ground_state": {"method": "r²SCAN+U+rVV10", "program": "our DFT code", "energy_above_hull_meV_per_atom": 64, "magnetic_order": "ferrimagnetic"}, "notes_on_the_results": {"notes": ["Part of Mo 4d lies far down, among the s bands, which pull its lower mark down to −6.7 eV, so that isn't given as a value.", "The remaining notes are on the crystal's structure and ground state.", "Started from a learned potential's guess instead, DFT relaxes the crystal into another form, with space group C2/m and 27.50 Å³ per atom, which is 5 meV per atom lower, and which the energy above the hull doesn't count.", "Its opposed Mo moments are equal, as in an antiferromagnet, and it counts as ferrimagnetic only because no symmetry relates their sites.", "In rougher runs, whose k-points may differ, another magnetic order lies only 2.6 meV per Mo above the one that is given, and has a gap in r²SCAN+U+rVV10 that is about 0.4 eV narrower.", "A U works against bonds between atoms of Mo or W, and favours moments in their place. In this crystal, atoms of Mo or W have moments, and their polyhedra share edges or faces. Not all such neighbours really bond. But if these do, their moments, their couplings and the gap may be false, and a form with shorter bonds may be more stable.", "The gap in r²SCAN+U+rVV10 may be too narrow, but a U on Mo or W can also open a gap in a crystal that is really a metal."]}, "run_times": {"this_property": ["Our DFT code, r²SCAN+U+rVV10 single point with density of states (14 atoms, 60 k-points, 560-point k-mesh for the density of states, spin-polarised): 3.4 min on 16 vCPUs (Intel Xeon)."]}}